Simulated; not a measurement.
{"formula": "Ga7BN8", "space_group": "Cm", "property": "point defect", "of": {"defect": "Si on Ga's site", "site": ["Ga", "2a", 0.5184, 0, 0.0025]}, "method": {"name": "HSE06 supercell at one k-point, with the atoms relaxed from where r²SCAN left them after a search in PBEsol, and corrected for its size", "program": "VASP 6.6.1, with our DFT code for the band gap and the permittivities, and pydefect 0.10.1 for the correction", "known_error": "Twenty donors' levels were 0.13 eV from measured ones on average, but the eight deeper than 0.1 eV were 0.3 off and the worst 1.2; those tests had no relaxation in the hybrid."}, "notes": ["Only the nearest neighbours are listed, so longer bonds may be left out. An element's sites are numbered in the order in which the structure lists them.", "The remaining notes are on the crystal's structure and ground state.", "The gap in r²SCAN is typically 20 to 30% too narrow, by our tests."], "caution": "Some of these results are doubtful; see the notes after them.", "values": {"host_band_gap_eV": 3.43, "stable_charges": [1, 0], "transition_levels": [{"charges": "+1/0", "above_valence_band_eV": 3.4, "below_conduction_band_eV": 0.03, "kind": "shallow donor"}]}, "structure": {"cell": {"a": 10.127, "b": 6.215, "c": 7.377, "beta": 133.1}, "sites": [["Ga", "2a", 0, 0, 0], ["Ga", "2a", 0.0972, 0, 0.6761], ["Ga", "2a", 0.5184, 0, 0.0025], ["Ga", "4b", 0.2661, 0.2506, 0.5136], ["Ga", "4b", 0.3446, 0.2446, 0.1737], ["B", "2a", 0.5934, 0, 0.6744], ["N", "2a", 0.3287, 0, 0.0038], ["N", "2a", 0.4301, 0, 0.6711], ["N", "2a", 0.792, 0, 0.9683], ["N", "2a", 0.9101, 0, 0.6752], ["N", "4b", 0.0777, 0.2775, 0.5267], ["N", "4b", 0.1548, 0.2452, 0.1754]], "relaxed_in": "r²SCAN", "starting_structure": "an ordered model of a disordered alloy, made by putting other elements into a structure from the Materials Project or the Crystallography Open Database and relaxing it with the learned potential PET-OMat"}, "ground_state": {"method": "r²SCAN", "program": "our DFT code", "energy_above_hull_meV_per_atom": 136, "magnetic_order": "none"}, "notes_on_the_results": {"notes": ["Charges from +1 to −1 were calculated, in a supercell of 64 atoms whose images lie 9.6 Å apart. There, at one mean-value k-point, away from Γ, VASP relaxed 38 defect structures with PBEsol, and then, with r²SCAN, the best at each charge that the defect held. A relaxation stops, often at its first step in the second functional, once it is predicted to gain under 4 meV more in the first or 8 meV in the second, and that gain is counted. One that runs out of steps may have up to 50 meV left. The size correction (after Kumagai and Oba) uses a static permittivity of 10.2 to 10.7 by axis. Each of three sites of Ga had its own search through the charges. The numbers here are for the site Ga3, on which the defect costs least in r²SCAN, to within 0.05 eV, at a charge of +1. Of the five sites that Ga has, only three were calculated.", "VASP then relaxed the perfect cell and three of the defect's structures in HSE06, on the same lattice. The perfect cell's atoms moved by up to 0.01 Å, which gained 0.00 eV, and the defect's structures were given the same moves beforehand. The valence-band top is the perfect cell's highest level, moved by r²SCAN's step from its k-point to the true top. The gap of 3.43 eV is HSE06's by our DFT code on r²SCAN's structure, plus the 0.03 eV by which relaxing widened it at the cell's k-point.", "With r²SCAN, VASP also ran the states that are stable or nearly so in a larger supercell, of 128 atoms whose images lie 11.9 Å apart, but at a charge of −1, a carrier that was held in the first cell didn't stay localised there. So they all keep the first cell's energies, of which that state's is less sure than usual.", "As the Fermi level rises through the gap, the defect's charge goes from +1 to 0. (+1/0) is shallow: no deeper state of its electron was found, and a hydrogen-like model with a calculated band mass of 0.23 free-electron masses binds it by roughly 0.029 eV. No negative state was found to be stable in the gap (though the crossing (+1/−1) lies only 0.15 eV inside the conduction band).", "Counting from the valence-band top, the study from r²SCAN's energies, in HSE06's gap of 3.40 eV on r²SCAN's structure, has (+1/0) shallow, about 0.029 eV from the conduction-band bottom by a hydrogen-like model.", "At a charge of +1, it has 4 N at 1.75 to 1.79 Å, where Ga had 4 N at 1.90 to 1.95 Å.", "The defect's own relaxation in HSE06 gained 0.01 eV at +1, 0.01 eV at 0 and 0.02 eV at −1.", "The levels on the other sites are only for information, and are from r²SCAN's energies, counted from HSE06's valence-band top. On Ga4 it costs 0.18 eV more in mid-gap, and has (+1/0) at 3.19 eV. On Ga5 it costs 0.30 eV more in mid-gap, and has (+1/0) at 3.21 eV.", "A shallow level's depth isn't the hybrid's own, since the model takes its mass and permittivity from the study in r²SCAN. HSE06 often makes so wide a gap too narrow, by a few tenths of an eV or, in the widest, by over 2 eV, so levels may lie further from one edge or both than is given, and one just inside the true gap may be missed."]}, "run_times": {"this_property": ["Our DFT code, r²SCAN single point (16 atoms, 63 k-points): 9 s on 4 vCPUs (AMD EPYC 9R45).", "Our DFT code, HSE06 single point with band energies (16 atoms, 63 k-points, bands at 2 k-points): 90 s on 16 vCPUs (AMD EPYC).", "Our DFT code, r²SCAN single point with band energies (16 atoms, 108 k-points, bands at 4 k-points): 35 s on 4 vCPUs (Intel Xeon).", "Our DFT code, r²SCAN DFPT Γ-point phonons, permittivity and Born charges with their ground state (16 atoms, 100 k-points, further k-points of its own for the field's response): 64 s on 16 vCPUs (AMD EPYC).", "pydefect, finite-size charge corrections, 44 runs: 2 to 5 s each on 4 vCPUs, summing to 2.0 min.", "Its runs, timed or not, include those on the perfect crystal, and the semilocal search for the defect's structures."]}}